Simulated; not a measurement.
{"title": "Zn in place of Ga, by its depth in H-covered GaN(0001)-2×2 with N adatoms", "sort": "surface segregation", "process": "epitaxy on GaN from the vapour, or its doping, pretreatment or contamination", "equation": "Zn (deep) + Ga (shallow) → Zn (shallow) + Ga (deep)", "surface": "H-covered GaN(0001)-2×2 with N adatoms: the face that ends in Ga, with one adatom over a hollow and one rest atom in each 2×2 unit. Each dangling bond bears H.", "series": [{"series": "surface segregation, as the dopant changes (its sublattice: cation sites; crystal: GaN; face: (0001)-2×2 with N adatoms; cover: H)", "what_changes": "the dopant", "here": "Zn"}, {"series": "surface segregation, as the face changes (dopant: Zn; its sublattice: cation sites; crystal: GaN; cover: H)", "what_changes": "the face", "here": "(0001)-2×2 with N adatoms"}], "method": {"slab": "The slab has 10 atomic layers, and was built at the bulk's r²SCAN+rVV10 lattice constants. Its lowest two layers are held, as is the underside's ending of H on three dangling bonds in four and BF₃ on the fourth. The top's reconstruction and cover were chosen, and weren't tested against others. The dopant was relaxed from the lattice's sites. No other form, such as an interstitial, was searched for. For this record DFT relaxed all but the 45 held atoms of the slab's 150 (Ga₅₉ZnB₃N₆₃H₁₅F₉), in a periodic cell of 11.01 by 11.01 Å at 120° (1.05 nm²) that is 27.5 Å high.", "dft": "Plane-wave PAW DFT in our DFT code, with a cutoff of 570 eV (around which the plane waves fade out), a 2×2 mesh of k-points shifted from Γ by 0.5 and 0.5 of a step, Gaussian smearing of 0.02 eV and a dipole correction. Structures were converged on r²SCAN+rVV10's own forces, to 0.03 eV/Å unless a doubt says otherwise, by our optimiser, in which a learned potential only chooses the next point. Each energy is then a single point with a search for lower electronic states, magnetic ones included. The values in HSE06-D3(BJ), rev-vdW-DF2, RPBE and ωB97M-V are such single points on r²SCAN+rVV10's structures, and not those methods' own minima or saddles. RPBE has no dispersion term, so can put a state that dispersion binds, as it does a large adsorbed molecule, far too high.", "search": "Each slab was relaxed by DFT from the built lattice, with no search for rebuilt forms, so a lower form may exist.", "warnings": "The optimiser's points go through the program's interface for dynamics, which can warn of a trajectory's energy whenever the search jumps to an unrelated structure. A real change of electronic state at a given structure shows against its single point, and is then listed as a doubt."}, "known_errors": ["This sort of step missed our check against measurements. Against 6 measured segregation enthalpies on Si(001) and Ge(001), r²SCAN+rVV10 was off by 0.29 eV on average (53% of their mean size), and too low in 4. On the same structures the error was 0.30 eV (53%) in HSE06-D3(BJ), 0.26 eV (47%) in rev-vdW-DF2, 0.28 eV (51%) in RPBE. Of 9 differences over 0.3 eV between those cases, r²SCAN+rVV10 had the right sign in 8, and was off by 0.39 eV (72%) on average. The references are all one laboratory's, from growth that may not have reached equilibrium, and no compound was checked.", "On our structures, mostly of non-metals, VASP's single points repeated 133 of r²SCAN+rVV10's barriers to 0.008 eV on average (1% of their mean size), and 159 reaction energies to 0.012 eV (1%). A finer k-mesh moved such values by under 0.01 eV on average (under 1%), and by 0.17 eV at most.", "Segregation energies can depend more on the k-mesh than that average, where the dopant gives a carrier. A dopant can also give its carrier to the surface's own states, and its energy then needn't have levelled off by the deep reference's layer.", "Energies are electronic ones, extrapolated to no smearing, with no zero-point, thermal or entropy terms and no spin–orbit coupling. They hold for this slab and coverage, and the slab's size wasn't varied for this case."], "doubts": ["This thin slab has an unscreened field from the crystal's polarisation, which a thick film lacks. It shifts a charged dopant's energy with depth, so these values aren't a thick film's.", "Some of these results are doubtful; see the notes after them."], "values": [{"quantity": "segregation energy to the top atomic layer (a covered site)", "definition": "The neutral slab's energy with the Zn atom there, less that with it in the fifth atomic layer, so it's negative where the shallower site is favoured. There is one Zn atom to 105 Å² of the face, so neither state is the dilute bulk's. Where a layer has several such sites, the lowest counts. In a covered site the Zn atom starts bonded to that site's H.", "eV": {"r²SCAN+rVV10": 0.18, "HSE06-D3(BJ)": -0.17, "rev-vdW-DF2": 0.3, "RPBE": 0.36}, "agreement": "The slab's 3 methods with dispersion disagree on the sign, and span 0.47 eV, or 261% of r²SCAN+rVV10's value. RPBE, without dispersion, has the same sign as r²SCAN+rVV10."}, {"quantity": "segregation energy to the top atomic layer (a site that bears an adatom)", "definition": "As for the value before, at this site.", "eV": {"r²SCAN+rVV10": -0.85, "HSE06-D3(BJ)": -1.47, "rev-vdW-DF2": -0.44, "RPBE": -0.43}, "agreement": "The slab's 3 methods with dispersion agree on the sign, and span 1.03 eV, or 121% of r²SCAN+rVV10's value. RPBE, without dispersion, has the same sign as r²SCAN+rVV10."}, {"quantity": "segregation energy to the third atomic layer", "definition": "As for the value before, at this site.", "eV": {"r²SCAN+rVV10": -0.41, "HSE06-D3(BJ)": -0.44, "rev-vdW-DF2": -0.41, "RPBE": -0.46}, "agreement": "The slab's 3 methods with dispersion agree on the sign, and span 0.03 eV, or 7% of r²SCAN+rVV10's value. RPBE, without dispersion, has the same sign as r²SCAN+rVV10."}], "notes": ["In HSE06-D3(BJ) the total moment of the state “Zn in the third atomic layer” and the state “Zn in the fifth atomic layer” doesn't fit the number of electrons, since levels are partly filled over the k-points. A state with a gap may lie lower in that method."], "states": {"about": "All of these are r²SCAN+rVV10's, unless a key names another method. An atom's number is its place in the cell, and a bonded neighbour is any atom within about 1.3 times the sum of the covalent radii, which at a saddle can be a mere contact. Atoms' moments are Hirshfeld's. A slab's gap and edges are those of the whole thin slab at its k-points, surface states and underside included, so they aren't the material's own. Those points omit Γ, so they can overstate even the slab's gap, and serve only to compare states. The dipole is the whole cell's, and is positive where its positive end is on top.", "each": [{"state": "Zn in the top atomic layer (a covered site)", "formula": "Ga₅₉ZnB₃N₆₃H₁₅F₉", "forms_relaxed_by_dft": 1, "bonded_neighbours_Å": {"Zn3": "H150 1.62, N15 1.94, N13 1.96, N17 1.98"}, "bader_charges_e": {"Zn3": 1.06}, "moments_muB": {"cell": 1.0, "H150": 0.28, "N17": 0.21, "Zn3": 0.18}, "gap_eV": {"r²SCAN+rVV10": 0.54, "HSE06-D3(BJ)": 1.2}, "band_edges_from_the_vacuum_eV": {"r²SCAN+rVV10": {"highest_filled": -5.37, "lowest_empty": -4.83}, "HSE06-D3(BJ)": {"highest_filled": -5.77, "lowest_empty": -4.57}}, "dipole_e_Å": 1.55, "positions_Å": "Zn3 0.96 1.60 18.90; N13 1.84 -0.03 18.25; N15 -0.88 1.59 18.27; N17 1.85 3.23 18.24; H150 1.63 1.76 20.36"}, {"state": "Zn in the top atomic layer (a site that bears an adatom)", "formula": "Ga₅₉ZnB₃N₆₃H₁₅F₉", "forms_relaxed_by_dft": 1, "bonded_neighbours_Å": {"Zn6": "N20 1.96, N17 1.96, N16 1.96"}, "bader_charges_e": {"Zn6": 1.09}, "moments_muB": {"cell": 1.0, "N143": 0.71, "N22": 0.17}, "gap_eV": {"r²SCAN+rVV10": 1.47, "HSE06-D3(BJ)": 2.39}, "band_edges_from_the_vacuum_eV": {"r²SCAN+rVV10": {"highest_filled": -5.45, "lowest_empty": -3.99}, "HSE06-D3(BJ)": {"highest_filled": -5.93, "lowest_empty": -3.54}}, "dipole_e_Å": 1.5, "positions_Å": "Zn6 3.69 3.13 18.77; N16 4.67 1.44 18.60; N17 1.78 3.19 18.36; N20 4.60 4.82 18.36"}, {"state": "Zn in the third atomic layer", "formula": "Ga₅₉ZnB₃N₆₃H₁₅F₉", "forms_relaxed_by_dft": 2, "bonded_neighbours_Å": {"Zn28": "N42 2.01, N40 2.01, N37 2.03, N16 2.39"}, "bader_charges_e": {"Zn28": 1.11}, "gap_eV": {"r²SCAN+rVV10": 0.0, "HSE06-D3(BJ)": 0.0}, "dipole_e_Å": 1.49, "positions_Å": "N16 4.59 1.59 18.92; Zn28 4.59 1.60 16.53; N37 3.66 -0.02 15.75; N40 6.45 1.59 15.75; N42 3.65 3.20 15.76"}, {"state": "Zn in the fifth atomic layer", "formula": "Ga₅₉ZnB₃N₆₃H₁₅F₉", "forms_relaxed_by_dft": 2, "bonded_neighbours_Å": {"Zn54": "N64 2.00, N42 2.01, N65 2.01, N68 2.02"}, "bader_charges_e": {"Zn54": 1.13}, "gap_eV": {"r²SCAN+rVV10": 0.0, "HSE06-D3(BJ)": 0.0}, "dipole_e_Å": 1.56, "positions_Å": "N42 3.68 3.14 15.86; Zn54 3.67 3.16 13.85; N64 4.62 1.54 13.15; N65 1.78 3.19 13.16; N68 4.60 4.81 13.15"}]}, "notes_on_the_results": {"doubts": ["As DFT relaxed the state “Zn in the top atomic layer (a site that bears an adatom)”, Zn6–N143 parted.", "The slab is bonded otherwise in the state “Zn in the top atomic layer (a site that bears an adatom)” than in “Zn in the fifth atomic layer” (Zn6–N143 parted), so the energy between them includes that rebuilding."]}, "run_times": ["r²SCAN+rVV10 relaxation in our DFT code, with the learned potential PET-MAD choosing the steps, 6 runs (150 atoms): 774 to 3,126 s each on 16 vCPUs (AMD EPYC, Intel Xeon).", "r²SCAN+rVV10 single point in our DFT code, with a search for lower electronic states, 6 runs (150 atoms): 253 to 502 s each on 16 vCPUs (AMD EPYC, Intel Xeon).", "rev-vdW-DF2 single point in our DFT code, with a search for lower electronic states, 4 runs (150 atoms): 204 to 466 s each on 16 vCPUs (AMD EPYC, Intel Xeon).", "RPBE single point in our DFT code, with a search for lower electronic states, 4 runs (150 atoms): 219 to 615 s each on 16 vCPUs (Intel Xeon).", "HSE06-D3(BJ) single point in our DFT code, with a search for lower electronic states, 4 runs (150 atoms): 549 to 4,572 s each on 32 vCPUs (AMD EPYC, AMD EPYC 9755, Intel Xeon).", "ωB97M-V single point in our DFT code, with a search for lower electronic states (150 atoms): 3,233 s on 32 vCPUs (AMD EPYC 9755)."]}